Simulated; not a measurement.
{"formula": "La5CuZn4", "space_group": "P4/mmm", "property": "plasma frequency and Fermi velocity", "method": {"name": "r²SCAN", "program": "The DFT code and BoltzTraP2 26.3.1", "known_error": "In our tests on 28 metals, its plasma frequencies missed the measured ones by 13% in the median and were mostly too high, most of all in the magnets Fe and FeSn, at 1.7 and 2.6 times the measured."}, "notes": ["BoltzTraP2 interpolated the bands from 546 irreducible k-points. The sums over the Fermi surface are at 300 K, without spin–orbit coupling. The plasma frequency is Drude's, unscreened. All electrons are taken to have one mean free path λ, which isn't calculated. Correlations that make electrons heavier are left out."], "values": {"plasma_frequency_eV": 4.16, "rms_fermi_velocity_1e5_m_per_s": 4.27, "resistivity_times_mean_free_path_1e-16_ohm_m2": 15.0, "lowest_plasma_frequency_eV": 3.68, "highest_plasma_frequency_eV": 4.38, "resistivity_times_mean_free_path_along_best_axis_1e-16_ohm_m2": 13.5, "resistivity_times_mean_free_path_along_worst_axis_1e-16_ohm_m2": 19.1}, "structure": {"cell": {"a": 3.74, "c": 18.585}, "sites": [["La", "1a", 0, 0, 0], ["La", "2g", 0, 0, 0.202], ["La", "2g", 0, 0, 0.4042], ["Cu", "1d", 0.5, 0.5, 0.5], ["Zn", "2h", 0.5, 0.5, 0.1009], ["Zn", "2h", 0.5, 0.5, 0.3022]], "relaxed_in": "r²SCAN", "starting_structure": "a calculated one from the Alexandria database"}, "ground_state": {"method": "r²SCAN", "program": "dft", "energy_above_hull_meV_per_atom": 11, "magnetic_order": "none"}, "notes_on_the_results": {"notes": ["The plasma frequency is 4.38 eV in the ab plane and 3.68 along c, with a root mean square of 4.16. On their own k-mesh, these sums have 0.94 states per eV and atom at the Fermi level.", "The resistivity times λ is 13.5 × 10⁻¹⁶ Ω m² in the ab plane and 19.1 along c, with a harmonic mean of 15.0."]}, "run_times": {"this_property": ["r²SCAN single point with band energies (10 atoms, 256 k-points, bands at 45 k-points): 28 s on 4 vCPUs (AMD EPYC).", "r²SCAN single point with band energies, 6 runs (10 atoms, 256 k-points): from 13 s (bands at 100 k-points) to 36 s (bands at 546 k-points) on 16 vCPUs, summing to 2.3 min.", "BoltzTraP2, band interpolation and Boltzmann transport, 4 runs (10 atoms, 10 bands): from 6 s (45 irreducible k-points) to 8 s (546 irreducible k-points) on 4 vCPUs (AMD EPYC), summing to 27 s.", "Together these used 40 vCPU-minutes."]}}